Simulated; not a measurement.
{"formula": "Ba2CaUO6", "space_group": "P2_1/c", "property": "Seebeck coefficient against doping and temperature", "of": {"carriers": "holes"}, "method": {"name": "Boltzmann equation at a constant relaxation time, on HSE06's bands with spin–orbit coupling, as our own script fitted them to its levels and r²SCAN's", "program": "The DFT code and BoltzTraP2 26.3.1", "known_error": "In our only tests with gaps over 1 eV in r²SCAN, on three oxides and TiCoSb, whose gaps reach 2.2 eV, it fell short of all 14 measured coefficients, typically by a third. Our checks add no k-points between the lines that a note describes, so a value can occasionally be off by several times what they show, above all where many bands cross near an edge, as in a supercell."}, "notes": ["Each mass is that of one parabolic band with as many holes and the same conductivity or Seebeck coefficient.", "The values without an axis are for grains of all orientations side by side. In so low a symmetry the axes are the conductivity's principal ones, which are found anew at each doping and temperature.", "While one sign of carrier conducts, the coefficient depends on how the relaxation time changes with energy, and not on its length. The second set of values has scattering in proportion to the density of states, which in doped crystals missed measurements by more, nearly always falling short, and sometimes had the wrong sign.", "Doping only moves the Fermi level in the static crystal's bands, which is crude at 10²¹ per cm³. Phonon drag and polarons are left out, and whether the crystal can be so doped or so heated isn't calculated.", "The remaining notes are on the crystal's structure and ground state.", "Where empty 5f levels set the gap, that in r²SCAN can be far narrower than a hybrid functional's, and we haven't tested it against measurement.", "With spin–orbit coupling a gap in r²SCAN is usually too narrow, so it needn't be nearer the real one than the gap without."], "caution": "Some of these results are doubtful; see the notes after them.", "structure": {"cell": {"a": 6.17, "b": 6.131, "c": 10.623, "beta": 125.37}, "sites": [["Ba", "4e", 0.2552, 0.0179, 0.7496], ["Ca", "2a", 0, 0, 0], ["U", "2d", 0.5, 0, 0.5], ["O", "4e", 0.1937, 0.012, 0.2649], ["O", "4e", 0.2792, 0.7141, 0.0367], ["O", "4e", 0.3271, 0.2402, 0.0396]], "relaxed_in": "r²SCAN", "starting_structure": "a calculated one from the Materials Project"}, "values": {"net_doping_per_cm3": [1e+18, 1e+19, 1e+20, 1e+21], "seebeck_coefficient_microvolt_per_K": {"300 K": [753, 554, 356, 154], "600 K": [789, 591, 392, 190], "900 K": [815, 617, 418, 218]}, "seebeck_coefficient_with_scattering_by_density_of_states_microvolt_per_K": {"300 K": [740, 542, 344, 147], "600 K": [781, 583, 384, 182], "900 K": [810, 612, 413, 214]}, "seebeck_coefficient_by_axis_microvolt_per_K": {"best conducting": {"300 K": [746, 548, 349, 147], "600 K": [782, 584, 385, 183], "900 K": [809, 610, 412, 211]}, "second": {"300 K": [760, 562, 363, 162], "600 K": [795, 597, 398, 196], "900 K": [819, 621, 422, 221]}, "third": {"300 K": [754, 556, 357, 156], "600 K": [792, 593, 394, 193], "900 K": [820, 621, 423, 223]}}, "conductivity_over_relaxation_time_1e18_per_ohm_m_s": {"300 K": [0.0066, 0.066, 0.65, 6.0], "600 K": [0.0045, 0.045, 0.45, 4.1], "900 K": [0.0032, 0.032, 0.32, 3.0]}, "conductivity_over_relaxation_time_by_axis_1e18_per_ohm_m_s": {"best conducting": {"300 K": [0.0079, 0.079, 0.79, 7.1], "600 K": [0.0051, 0.051, 0.51, 4.6], "900 K": [0.0036, 0.036, 0.36, 3.3]}, "second": {"300 K": [0.0065, 0.065, 0.64, 6.1], "600 K": [0.0047, 0.047, 0.46, 4.3], "900 K": [0.0034, 0.034, 0.34, 3.2]}, "third": {"300 K": [0.0053, 0.053, 0.52, 4.9], "600 K": [0.0037, 0.037, 0.36, 3.3], "900 K": [0.0027, 0.027, 0.27, 2.5]}}, "fermi_level_below_the_valence_band_top_eV": {"300 K": [-0.17, -0.11, -0.05, 0.02], "600 K": [-0.39, -0.27, -0.15, -0.03], "900 K": [-0.63, -0.45, -0.27, -0.08]}, "conductivity_mass_in_electron_masses": {"300 K": [4.3, 4.3, 4.3, 4.7], "600 K": [6.3, 6.3, 6.3, 6.9], "900 K": [8.7, 8.7, 8.8, 9.5]}, "seebeck_mass_in_electron_masses": {"300 K": [7.5, 7.5, 7.4, 6.4], "600 K": [4.9, 4.9, 4.9, 4.4], "900 K": [4.0, 4.0, 4.0, 3.7]}, "highest_power_factor_over_relaxation_time_1e10_W_per_m_K2_s": {"300 K": 15, "600 K": 15, "900 K": 14}, "doping_at_that_power_factor_per_cm3": {"300 K": 7e+20, "600 K": 9e+20, "900 K": 1e+21}, "seebeck_coefficient_at_that_power_factor_microvolt_per_K": {"300 K": 189, "600 K": 197, "900 K": 218}, "gap_of_these_bands_eV": 3.81}, "ground_state": {"method": "r²SCAN", "program": "dft", "energy_above_hull_meV_per_atom": 0, "magnetic_order": "none"}, "notes_on_the_results": {"notes": ["Those differ slightly, which adds to the error of any difference between the runs, and can by itself fail a check.", "The bands are r²SCAN's, corrected by a fit to HSE06's own levels at 36 k-points. Near the edges the fit misses a point that is left out of it by about 2 meV, on average.", "The bands have a gap of 3.81 eV, against a gap of 2.15 eV in r²SCAN with spin–orbit coupling. HSE06 places f bands only roughly, so these results would be unreliable if the narrow f bands of U lay near a band edge, which this calculation doesn't tell.", "Within 0.3 eV of their top, the valence bands have maxima at the zone-boundary point k = (0.5, 0.5, −0.5) (one valley), at the zone-boundary point k = (0.5, 0.5, 0) (one valley, 0.02 eV lower), at a point near k = (0.37, 0.35, −0.22) (one valley, 0.23 eV lower), at the zone-boundary point k = (0.5, 0.5, −0.5) (one valley, 0.25 eV lower) and further off at other points. Here k is in the reciprocal axes of the conventional cell. Valleys with a barrier of under 15 meV between them count as one. Where two bands cross, the interpolation can make the crossing look like a valley.", "The sums count the calculated bands' states within 1.2 eV of the band edges, with BoltzTraP2's limit on the Fermi function's argument (fd._FD_XMAX) set to 60. For the second set, our script finds the mean squared velocity at each energy in bins of 0.005 meV, on up to eight randomly shifted k-meshes.", "BoltzTraP2 interpolated the bands from 482 k-points that symmetry leaves distinct, and misses further points near the edges by about 1 meV. The crystal's lattice planes lie up to 8.7 Å apart, so each k-point near a band edge was put on a line of 12 across the zone, at right angles to those planes. As a check, the sums were repeated with lines of half as many, and with a Fourier series that is smoother from one line to the next, each time with other random shifts. That changes the given tables of Seebeck coefficients and conductivities by 1% or less, with a coefficient's size taken as at least 86 μV/K and at most 500.", "The highest power factor is sought among the dopings of 10¹⁷ to 10²¹ per cm³ that give the coefficient the carriers' own sign, and leave the Fermi level within 0.5 eV of the gap. At 900 K it is still rising at one of those limits."]}, "run_times": {"this_property": ["r²SCAN+SOC single point with band energies, 5 runs (20 atoms, 36 k-points): from 16 s (bands at 6 k-points) to 58 s (bands at 57 k-points) on 16 vCPUs (Intel Xeon), summing to 3.1 min.", "Gaussian-process model of a hybrid's correction to the bands, 3 runs: 1 to 2 s each on 4 vCPUs, summing to 5 s.", "HSE06+SOC single point with band energies, 2 runs (20 atoms, 12 k-points, light settings): 13 min (bands at 18 k-points) and 18 min (bands at 12 k-points) on 32 vCPUs.", "r²SCAN+SOC single point with band energies, 4 runs (20 atoms, 36 k-points): from 6.5 min to 10 min (both of those: bands at 91 k-points) on 16 vCPUs (Intel Xeon), summing to 32 min.", "BoltzTraP2, band interpolation and Boltzmann transport, 3 runs (20 atoms, 18 bands): from 15 s (482 irreducible k-points) to 23 s (242 irreducible k-points) on 4 vCPUs (Intel Xeon), summing to 61 s.", "BoltzTraP2, band interpolation and search for valleys (20 atoms, 18 bands, 123 irreducible k-points): 3 s on 4 vCPUs (Intel Xeon).", "Together these used 26 vCPU-hours."]}}